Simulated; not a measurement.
{"formula": "NdCuW2O8", "space_group": "P-1", "property": "Raman spectrum", "method": {"name": "harmonic modes at Γ, from force constants, Born charges and Raman tensors by perturbation theory in r²SCAN, with Placzek's formula for a powder's areas at 532 nm and 300 K, off resonance", "program": "Our DFT code, with our own scripts for the modes, their symmetries and their areas", "known_error": "In our tests on 40 insulators, half of 110 measured Raman lines were met within 1.4%, and nine in ten within 7%; the line of largest area was the one that is measured strongest in 8 of 10 crystals (whose spectra we took from memory), and no efficiency was set against a measured one."}, "notes": ["Strongest means of largest area. Widths aren't calculated, and a narrow line may stand taller.", "Only a few kinds of bond are examined in naming a mode's motion, so it may also stretch others.", "Wavevectors q are in the reciprocal axes of the conventional cell.", "Our tests of these vibrations against measurement had no crystal with a partly filled 4f shell in the core.", "The values leave out spin–orbit coupling.", "The remaining notes are on the crystal's structure and ground state.", "Nd is calculated as trivalent, with its 4f electrons held in the core, so their moment and levels are left out. Its PAW file is pslibrary's, regenerated with an added f projector that was set by agreement with VASP.", "r²SCAN binds monovalent Cu in oxides too weakly against divalent Cu and the metal, by about 0.1 eV for each Cu atom in our test against measurement. So it makes Cu₂O unstable against CuO and Cu, though the real one is stable.", "r²SCAN puts Cu's and Ag's filled d levels too high, so such a compound's gap is typically 0.8 to 1.5 eV too narrow, and can close.", "The ground state's values with spin–orbit coupling are our DFT code's without it, plus the changes that VASP finds in r²SCAN, since our DFT code can't add it with our PAW files that hold 4f electrons in the core."], "caution": "Some of these results are doubtful; see the notes after them.", "structure": {"cell": {"a": 4.984, "b": 6.048, "c": 6.256, "alpha": 109.22, "beta": 92.51, "gamma": 111.18}, "sites": [["Nd", "1a", 0, 0, 0], ["Cu", "1f", 0.5, 0, 0.5], ["W", "2i", 0.2435, 0.4772, 0.6652], ["O", "2i", 0.0266, 0.6879, 0.66], ["O", "2i", 0.0126, 0.2579, 0.7756], ["O", "2i", 0.4641, 0.2976, 0.5224], ["O", "2i", 0.5068, 0.2759, 0.0836]], "relaxed_in": "r²SCAN", "starting_structure": "a calculated one from the Materials Project"}, "values": {"lines_allowed_by_symmetry": 15, "strongest_line_cm-1": 913, "strongest_line_percent_of_area": 32, "strongest_line_efficiency_1e-9_per_cm_per_sr": 1900, "total_efficiency_1e-9_per_cm_per_sr": 6000, "lines": [{"frequency_cm-1": 105, "symmetry": "Ag", "area_percent_of_strongest": 3, "kinetic_energy_and_motion": "W 80%, O 20%"}, {"frequency_cm-1": 128, "symmetry": "Ag", "area_percent_of_strongest": 15, "kinetic_energy_and_motion": "O 66%, W 34%"}, {"frequency_cm-1": 147, "symmetry": "Ag", "area_percent_of_strongest": 6, "kinetic_energy_and_motion": "W 53%, O 47%"}, {"frequency_cm-1": 212, "symmetry": "Ag", "area_percent_of_strongest": 5, "kinetic_energy_and_motion": "O 81%, W 19%"}, {"frequency_cm-1": 225, "symmetry": "Ag", "area_percent_of_strongest": 16, "kinetic_energy_and_motion": "W 74%, O 26%"}, {"frequency_cm-1": 253, "symmetry": "Ag", "area_percent_of_strongest": 37, "kinetic_energy_and_motion": "O 99%"}, {"frequency_cm-1": 301, "symmetry": "Ag", "area_percent_of_strongest": 8, "kinetic_energy_and_motion": "O 97%"}, {"frequency_cm-1": 329, "symmetry": "Ag", "area_percent_of_strongest": 19, "kinetic_energy_and_motion": "O 88%"}, {"frequency_cm-1": 378, "symmetry": "Ag", "area_percent_of_strongest": 13, "kinetic_energy_and_motion": "O 96%"}, {"frequency_cm-1": 475, "symmetry": "Ag", "area_percent_of_strongest": 6, "kinetic_energy_and_motion": "O 98%"}, {"frequency_cm-1": 557, "symmetry": "Ag", "area_percent_of_strongest": 6, "kinetic_energy_and_motion": "O 100%; stretches W–O"}, {"frequency_cm-1": 674, "symmetry": "Ag", "area_percent_of_strongest": 6, "kinetic_energy_and_motion": "O 98%; stretches W–O"}, {"frequency_cm-1": 785, "symmetry": "Ag", "area_percent_of_strongest": 53, "kinetic_energy_and_motion": "O 96%; stretches W–O and Cu–O"}, {"frequency_cm-1": 800, "symmetry": "Ag", "area_percent_of_strongest": 18, "kinetic_energy_and_motion": "O 92%; stretches W–O"}, {"frequency_cm-1": 913, "symmetry": "Ag", "area_percent_of_strongest": 100, "kinetic_energy_and_motion": "O 97%; stretches W–O"}], "optical_modes_by_where_symmetry_allows_them": {"Raman": "15Ag", "infrared": "18Au"}, "mean_electronic_permittivity": 4.85}, "ground_state": {"method": "r²SCAN", "program": "our DFT code", "energy_above_hull_meV_per_atom": 35, "magnetic_order_without_4f_moments": "none"}, "notes_on_the_results": {"notes": ["In the vibration at 913 cm⁻¹, with the largest move of an atom taken as 0.1 Å, the first-order changes of length include +0.01 to +0.10 Å for W–O (1.77 to 2.10 Å long, and changing most at 1.77), −0.03 Å for Cu–O (1.83 Å long) and −0.09 to −0.03 Å for Nd–O (2.38 to 2.41 Å long, and changing most at 2.41).", "For the three strongest lines, the sites with at least 15% of the kinetic energy are: O2 (50%) and O4 (38%) in the Ag line at 913 cm⁻¹; O3 (89%) in the Ag line at 785 cm⁻¹; O3 (44%), O1 (28%) and O2 (23%) in the Ag line at 253 cm⁻¹. An element's sites are numbered in the structure's order.", "With a least direct gap of only 1.63 eV in r²SCAN, the Raman strengths are rough, and in our test a gap of 1.2 eV gave ZnO the wrong strongest line. They grow fast as a gap narrows, so any error in the gap shows in them, and a laser of 2.33 eV that is near the real gap, or above it, gives other strengths, by resonance.", "Its harmonic spectrum, by frozen waves, has a mode of 53i cm⁻¹ at q = (1/2, 0, 1/2), so the crystal may distort at 0 K, and all of this is for the undistorted structure."]}, "run_times": {"this_property": ["Our DFT code, r²SCAN DFPT Γ-point phonons, permittivity and Born charges with their ground state (12 atoms, 120 k-points, 288-point k-mesh for the field's response in a reduced basis, 8×8×8 k-mesh for the sum of the electric susceptibility): 13 min on 16 vCPUs (Intel Xeon).", "Our DFT code, r²SCAN DFPT Raman tensors and χ⁽²⁾ with their ground state (12 atoms, 80 k-points, 96-point k-mesh for the field's response in a reduced basis): 12 min on 16 vCPUs (Intel Xeon).", "Together these used 6.7 vCPU-hours."]}}